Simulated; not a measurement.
{"formula": "La2GeTe", "space_group": "Pmmn", "property": "plasma frequency and Fermi velocity", "method": {"name": "r²SCAN+rVV10", "program": "The DFT code and BoltzTraP2 26.3.1", "known_error": "In our tests on 28 metals, its plasma frequencies missed the measured ones by 13% in the median and were mostly too high, most of all in the magnets Fe and FeSn, at 1.7 and 2.6 times the measured."}, "notes": ["BoltzTraP2 interpolated the bands from 6405 irreducible k-points. The sums over the Fermi surface are at 300 K, without spin–orbit coupling. The plasma frequency is Drude's, unscreened. All electrons are taken to have one mean free path λ, which isn't calculated. Correlations that make electrons heavier are left out."], "caution": "Some of these results are doubtful; see the notes after them.", "structure": {"origin_choice": 2, "cell": {"a": 4.473, "b": 6.375, "c": 9.131}, "sites": [["La", "2a", 0.25, 0.25, 0.109], ["La", "2a", 0.25, 0.25, 0.6498], ["Ge", "2b", 0.25, 0.75, 0.1265], ["Te", "2b", 0.25, 0.75, 0.6201]], "relaxed_in": "r²SCAN+rVV10", "starting_structure": "a calculated one from the Alexandria database"}, "values": {"plasma_frequency_eV": 0.77, "rms_fermi_velocity_1e5_m_per_s": 3.08, "resistivity_times_mean_free_path_1e-16_ohm_m2": 276, "lowest_plasma_frequency_eV": 0.63, "highest_plasma_frequency_eV": 0.85, "resistivity_times_mean_free_path_along_best_axis_1e-16_ohm_m2": 236, "resistivity_times_mean_free_path_along_worst_axis_1e-16_ohm_m2": 383}, "ground_state": {"method": "r²SCAN+rVV10", "program": "dft", "energy_above_hull_meV_per_atom": 18, "magnetic_order": "none"}, "notes_on_the_results": {"notes": ["The plasma frequency is 0.85 eV along b, 0.83 along a and 0.63 along c, with a root mean square of 0.77. On their own k-mesh, these sums have 0.078 states per eV and atom at the Fermi level.", "The resistivity times λ is 236 × 10⁻¹⁶ Ω m² along a, 248 along b and 383 along c, with a harmonic mean of 276.", "In this method it has few carriers, whose number rests on a slight overlap of the bands, so these figures are only rough.", "The remaining notes are on the crystal's structure and ground state.", "The crystal lies 18 meV per atom above another structure of this formula, one from Alexandria in space group R-3m.", "The ground state's bands, in r²SCAN+rVV10, touch or overlap only slightly, and that functional can close a real gap."]}, "run_times": {"this_property": ["r²SCAN+rVV10 single point with band energies, 13 runs (8 atoms, 180 k-points): from 8 s (bands at 64 k-points) to 1.8 min (bands at 2,370 k-points) on 16 vCPUs, summing to 7.0 min.", "BoltzTraP2, band interpolation and Boltzmann transport, 5 runs (8 atoms, 6 bands): from 2 s (64 irreducible k-points) to 36 s (2,370 irreducible k-points) on 4 vCPUs (AMD EPYC), summing to 50 s.", "BoltzTraP2, band interpolation and Boltzmann transport (8 atoms, 6 bands, 6,405 irreducible k-points): 2.2 min on 32 vCPUs (Intel Xeon).", "Together these used 3.1 vCPU-hours."]}}